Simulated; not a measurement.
{"formula": "Sc4Ru2RhSn", "space_group": "R-3m", "property": "Mössbauer parameters", "of": {"nucleus": "99Ru"}, "method": {"name": "r²SCAN", "program": "dft", "known_error": "In our tests its isomer shifts missed 11 measured ones by 0.06 mm/s on average, of a range of 1.9."}, "notes": ["The parameters are for atoms at rest. Velocities are for the γ ray of 89.4 keV. The coupling is eQVzz, for the excited level's tabulated quadrupole moment Q of +231 mb (Stone, IAEA, INDC(NDS)-0833, 2021).", "The isomer shift is against Ru metal, from the density at the nucleus by a straight line that is fitted to the measured shifts of 11 sites. Four of those are complex ions, which we calculated in salts of our own choice. We haven't compared this nucleus's calculated couplings with measured ones.", "Spin–orbit coupling is left out, which can move the gradients at and beside Sn. In our tests it moved some heavy elements' by next to nothing, and Bi's in Bi₂Se₃ by over half."], "structure": {"cell": {"a": 4.627, "c": 22.884}, "sites": [["Sc", "6c", 0, 0, 0.1175], ["Sc", "6c", 0, 0, 0.3701], ["Ru", "6c", 0, 0, 0.2492], ["Rh", "3a", 0, 0, 0], ["Sn", "3b", 0, 0, 0.5]], "relaxed_in": "r²SCAN", "starting_structure": "a calculated one from the Alexandria database"}, "values": {"sites": {"Ru": {"isomer_shift_mm_per_s": -0.11, "quadrupole_coupling_mm_per_s": -0.15, "Vzz_1e21_V_per_m2": -1.96, "asymmetry": 0, "Vzz_axis": "along c (towards a neighbouring Sc)"}}}, "ground_state": {"method": "r²SCAN", "program": "dft", "energy_above_hull_meV_per_atom": 40, "magnetic_order": "none"}, "notes_on_the_results": {"notes": ["By Löwdin's projections, Ru's d orbitals hold 7.56 electrons, and dxy + dx²−y² − (dxz + dyz)/2 − dz² is 0.00, with z along the axis of Vzz. These counts move charge from anions to cations, so they compare only between sites with like neighbours, and to about 0.03 electron. A positive imbalance makes Vzz more positive, but uneven p orbitals, which aren't counted, often outweigh it."]}, "run_times": {"this_property": ["r²SCAN single point with electric field gradients (8 atoms, 2,916 k-points): 15 s on 16 vCPUs (AMD EPYC).", "r²SCAN single point with electric field gradients (8 atoms, 1,372 k-points): 25 s on 4 vCPUs (AMD EPYC).", "r²SCAN single point (8 atoms, 784 k-points): 24 s on 4 vCPUs (AMD EPYC).", "Together these used 7.3 vCPU-minutes."]}}